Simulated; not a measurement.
{"material": "amorphous Sb₂₈Se₅₂Te₂₀", "nominal_atomic_percent": {"Sb": 28.0, "Se": 52.0, "Te": 20.0}, "how_its_cells_were_made": "A learned potential (a NEP) cooled 6 melts of about 100 atoms (starting temperature 1200 K) at 0.7 K/ps, under 0.3 GPa, and another, PET-MAD, annealed them. VASP, in r²SCAN+rVV10 without spin, then relaxed each glass's atoms and volume at 0 K. The melts were cooled under a load, which was chosen to bring six trial glasses near their measured densities. So fast a quench leaves more disorder than a real glass has, and the composition may really crystallise or unmix.", "cell": "Number 6 of 6. One cell's values scatter about the glass's.", "atoms_in_the_cell": {"Sb": 28, "Se": 52, "Te": 20}, "structure": {"method": "A learned potential's quench, last relaxed in r²SCAN+rVV10 by our DFT code.", "cubic_cell_side_angstrom": 14.607, "positions_angstrom": {"Sb": [[12.23, 8.54, 5.52], [6.23, 8.54, 4.73], [2.18, 9.61, 6.42], [6.36, 6.72, 10.7], [0.96, 12.92, 7.52], [0.18, 3.19, 7.88], [3.09, 0.46, 0.46], [6.96, 4.72, 6.07], [11.3, 14.33, 3.52], [12.91, 3.15, 2.43], [4.57, 13.45, 8.56], [13.16, 7.0, 1.83], [5.44, 9.53, 1.23], [5.42, 2.45, 8.27], [9.56, 11.58, 6.1], [12.2, 2.29, 10.29], [12.24, 14.51, 7.45], [2.75, 6.14, 11.82], [14.55, 9.18, 12.43], [13.66, 11.13, 1.6], [1.71, 4.33, 0.91], [5.44, 13.31, 2.92], [9.11, 4.72, 2.83], [9.21, 11.5, 1.85], [4.7, 2.92, 3.22], [10.62, 11.44, 9.81], [14.09, 7.24, 8.55], [9.65, 5.34, 8.68]], "Se": [[9.85, 9.01, 6.54], [6.84, 1.19, 10.12], [3.04, 12.85, 1.97], [13.75, 11.47, 11.28], [3.29, 12.56, 6.46], [11.14, 7.67, 3.37], [7.03, 11.12, 5.23], [12.13, 11.77, 7.74], [0.83, 6.73, 14.24], [10.83, 0.18, 9.66], [2.05, 1.91, 2.39], [14.39, 5.1, 3.35], [11.84, 1.28, 13.63], [4.29, 5.56, 9.74], [12.14, 6.29, 11.58], [14.27, 12.37, 5.33], [12.3, 9.53, 0.18], [0.02, 1.36, 9.79], [8.53, 12.32, 8.48], [7.38, 2.98, 3.97], [11.6, 11.63, 3.47], [0.95, 10.52, 8.5], [2.92, 12.55, 10.52], [3.63, 3.33, 13.86], [11.76, 5.01, 0.75], [12.16, 3.01, 7.74], [8.86, 13.96, 2.58], [0.19, 5.03, 9.72], [8.92, 3.82, 10.68], [4.26, 9.88, 3.58], [4.24, 0.81, 4.83], [10.21, 0.08, 5.86], [6.57, 11.9, 0.85], [7.32, 8.2, 2.34], [8.72, 3.27, 7.36], [4.72, 7.26, 13.13], [10.42, 8.82, 9.34], [7.79, 9.17, 14.02], [1.93, 8.41, 10.76], [3.24, 1.15, 8.68], [14.51, 3.57, 13.41], [4.06, 5.78, 1.91], [4.44, 8.61, 7.33], [13.77, 1.64, 4.84], [8.71, 6.26, 4.96], [5.3, 1.06, 11.88], [12.38, 6.26, 6.76], [3.52, 4.07, 5.35], [10.86, 3.19, 4.01], [8.49, 3.24, 14.32], [1.24, 7.17, 6.65], [7.46, 6.76, 8.21]], "Te": [[0.66, 14.36, 3.95], [13.54, 14.31, 0.04], [7.78, 10.52, 11.85], [2.17, 8.41, 1.03], [6.57, 5.01, 13.81], [6.24, 10.42, 7.94], [10.5, 12.06, 13.87], [0.46, 9.16, 3.23], [0.35, 13.46, 12.38], [8.86, 6.75, 13.88], [1.8, 2.5, 12.08], [5.45, 9.54, 10.65], [9.56, 14.54, 13.28], [5.85, 0.84, 1.08], [10.39, 4.35, 12.76], [6.32, 0.54, 6.3], [4.75, 13.19, 12.19], [1.61, 10.77, 14.1], [10.78, 8.34, 11.92], [3.62, 6.42, 4.33]]}}, "density": {"method": "The volume that VASP's r²SCAN+rVV10 gave after the learned potential's quench.", "known_error": "It was about 4% under the measured density in 32 chalcogenide glasses and films.", "g_per_cm3": 5.36}, "thermal_conductivity": {"method": "Calculated by the harmonic theory of Allen and Feldman, in r²SCAN+rVV10 without spin, by our plane-wave PAW DFT code. That relaxed the cell's atoms again at its volume, to 0.003 eV/Å, and found its force constants by perturbation theory, at 300 eV and Γ. They were interpolated to 4×4×4 wavevectors. The long-ranged forces of the Born charges are left out in this cell, where the filled and empty levels at that k-point, which may be a defect's, lie within 0.5 eV, and the levels there are smeared by 0.05 eV. A mode's diffusivity sums its couplings to the others by the heat flux, and we gave that sum's delta function a Gaussian's standard deviation of 0.31 meV, which is four spacings of the lower half of the modes. The modes have Bose–Einstein statistics, and the structure is frozen at every temperature. Anharmonicity, the long free paths of sound waves, any electrons' heat and a film's interfaces are left out.", "known_error": "It usually reads low, and it failed its check on changes. For about 35 chalcogenide glasses and films at room temperature, it gave a median of about 0.75 of the measured value, and 0.6 to 1.15 for eight in ten. Most bulk selenides read about 0.7, as did Ge₂Sb₂Te₅, the best-measured film, while one laboratory's films and two Te-rich glasses mostly read high. It followed the changes among bulk Ge–Ga–Se glasses, but among like tellurides it did worse than assuming none. Other temperatures are unchecked, and many such glasses soften or crystallise below 600 K.", "at_300_k_w_per_m_k": 0.155, "along_x_y_and_z_at_300_k_w_per_m_k": [0.149, 0.15, 0.166], "by_temperature_w_per_m_k": {"100 K": 0.141, "150 K": 0.149, "200 K": 0.152, "250 K": 0.154, "300 K": 0.155, "400 K": 0.156, "500 K": 0.156, "600 K": 0.157}}, "run_times": ["r²SCAN+rVV10 relaxation, perturbation theory and Allen–Feldman sums in our DFT code (100 atoms): 1,458 s on 16 vCPUs (AMD EPYC)."]}